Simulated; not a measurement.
{"film": "RhAl", "face": "RhAl(110)", "precursor": "Rh(acac)(CO)2", "co_reactants": ["AlI3", "H2"], "abbreviations": {"Hacac": "acetylacetone (enol), C5H8O2", "acac": "acetylacetonate, C5H7O2"}, "about": "A calculated cycle of thermal atomic layer deposition (ALD), in growth on one face of the film itself, so it says nothing of nucleation on another material. Its values are calculated, and use a measurement only where they say so. The precursor and the process may never have been tried, and volatility wasn't calculated. * marks an adsorbed species, (g) a gas and (s) a solid. Formulas show which atoms are joined, and no multiple bonds.", "caveat": "In rev-vdW-DF2's tests of this slab with Cl, CO and an adatom, a finer k-mesh than the energies' moved an energy of adsorption by up to 0.04 eV (2.3%), a wider cell (where the site was the same) by 0.009 eV (0.5%), and more held layers by 0.06 eV (3.7%), where the percentages are of those energies' mean size.", "series": ["Thermal ALD on RhAl(110) with AlI3 and then H2, in which the metal's precursor changes", "Thermal ALD on RhAl(110) from Rh(acac)(CO)2, in which the co-reactant changes", "Thermal ALD from Rh(acac)(CO)2 and AlI3 and then H2, in which the film or its face changes"], "conditions": "Rh(acac)(CO)2 at 10 Pa for 2 s, then AlI3 at 100 Pa for 10 s, then H2 at 100 Pa for 10 s, each followed by 5 s in vacuum. Single AlI3 units are in equilibrium with larger molecules, which are taken to land as such units with no barrier.", "method": {"slab": "The slab was cut from the crystal at rev-vdW-DF2's lattice (a = 2.990 Å), and is 6.4 Å thick, with its lowest 50% of atoms held and Al and Rh outermost. In rev-vdW-DF2 it had the lowest surface energy of 8 endings of 5 low-index faces that aren't polar, each in its smallest cell, at chemical potentials midway between those of the film's equilibria with its two neighbouring solids.", "dft": "Plane-wave PAW DFT in our DFT code. Each adsorbed fragment and each step was calculated alone on a slab about 11 to 14 Å wide. Learned potentials proposed poses and paths, and rev-vdW-DF2 gave the structures and the adsorbates' harmonic vibrations. r²SCAN+rVV10, optB88-vdW and RPBE are single points on those. optB88-vdW is close kin to rev-vdW-DF2, so their agreement shows little. RPBE has no dispersion, and can leave a molecule unbound on those structures, which acts as a false barrier to its landing, so its kinetics means little for bulky precursors.", "network": "The steps were listed by rule: the loss of each ligand, the scissions of small fragments, chosen transfers of H and of ligands, and the ways to volatile products. A step outside that list may be faster. A metal complex or silane that any of our cycles doses is taken only in the pose in which it lands, even where a step makes it on the face. Some have a form that is lower by 0.2 to about 2 eV, so such a step can be far too slow. A larger ligand breaks down only by the one or two routes that a rough search with the learned potential PET-MAD found easiest, and takes H in one order. That choice matters: for one Ru precursor, adding other cycles' carbon fragments cut the growth 7 to 600 times, and the precursor's own deposition thousands of times. The co-reactant by itself runs on all this cycle's steps, which depend on the precursor's ligands, so its own deposit, and whether growth counts as self-limited, can differ greatly between cycles on one face.", "rates": "Harmonic transition-state theory, on the adsorbates' own modes less a saddle's lowest, with those under 50 cm⁻¹ raised to that, and ideal gases with their full entropy. There's no tunnelling, and equivalent paths count once. Diffusion and a molecule's landing in its adsorbed state are assumed to have no barrier. An atom joins or leaves a solid, with no barrier, as a bare adatom. On a flat face a lone one usually lies well above the solid, so the last ligand may leave more easily at a real step or island. A metal atom can also do so with one of the face's O, as at a kink, and in a further run with one halogen. Either can give etching, which may or may not be real. Where DFT's layers of a compound film's own elements, or of Al or Zn, gather into islands, atoms also pass straight between those and the solids, which can speed etching as well as growth, though a step's values are a lone adatom's. Other atoms first have to leave theirs.", "simulation": "Our own mean-field rate equations, with 15 sites a nm² and nothing fitted to measurements, ran from the clean face for up to 100 cycles. Residues can go on building up for thousands, so even a growth that isn't marked as still changing may later fall, or stop. By-products never return, one with a metal, Si or B but no C or H leaves no faster than its vapour pressure in that functional allows (where it isn't also a reactant, and the calculated solids and 100 Pa of O2 can make it up; RPBE's is often many powers of ten above the others', and can give false etching), and the face keeps its structure. In a cycle, residues stay on top and block the face, and a solid that their chemical potentials favour is only noted. The precursor was also run by itself, on the steps that all its cycles on this face share, and once more with its metal's carbides, nitrides, oxides and phosphides free to grow and one atomic layer of the film within reach. Any carbon of its own can also become graphite, with no barrier, in a third such run, and in no other. In those three its own O, and its N except on a nitride, are crowded as its other fragments are. No other solid has a surface of its own, so the model can miss the growth of an oxide that ends a real window. The cycles ended sooner only where they repeated exactly, or were very slow to integrate. Any others are marked as still changing if their deposit varied by over 5% plus 0.005 atoms a nm² in the last 30, unless they swing. A swing's mean can depend on the time steps. The metal and each calculated compound of the film's two elements can grow, with no barrier to nucleation or to mixing, though a bare metal atom reaches a compound only through its pure solid, and one atomic layer of the earlier film can react in each cycle, or in the whole of a reactant's run by itself. Many windows rest on that depth. Bare foreign adatoms that are under 1e-20 a site name no solid, unless the face also holds islands of them, or bare carbon chains.", "crowding": "A fragment's binding weakens as in DFT's layers of it, or of one with the same two or more atoms other than H, and steeply beyond the densest, which a small cell can make too sharp for a large ligand. Any other, and NH3, is raised by the layer's spreading pressure times its van der Waals footprint, and if it's volatile by at most its binding. Any attraction in DFT's layers is left out, unless single atoms gather into islands. A gas with a calculated vapour pressure counts as volatile above 1e-4 Pa, a sharp switch that can itself start or stop the growth. Only this cycle's own layers lend their curves, so another cycle on this face may crowd the same fragment differently. A molecule that may lie on top of the layer takes almost no room, so one that evaporates slowly can pile up past a layer. A metal complex's saddle is raised as its reactants are, and any other by the mean of its two sides. There are no hydrogen bonds between unlike species, so NH3 and H2O are hindered too much. In 5678 of our rev-vdW-DF2 calculations of a fragment or a saddle in a layer of another, made after this rule was chosen, the mean rise was 0.52 eV, and 0.80 eV by this rule, whose mean error was 0.50 eV (77% of the rises' mean size). 40% of those layers were of O, CO, Cl or F, and 75% on pure metals. A full layer can jam, since a step's products need their whole size in it, which can give a false lack of growth. Growth can be very sensitive to those sizes: making one residue 7% smaller cut one cycle's a hundredfold, and giving fragments that differ only in H their own sizes, in place of one, moved some onsets by over 200 K, in several functionals alike. The model also assumes that H crowds only H, that bare metal atoms crowd only each other, that a co-reactant's own O, N, halogen, Si, B, Al or Zn species crowd only each other (but for O beside a halide or oxide precursor), and that all the rest crowd each other. In DFT's layers those groups do crowd each other. The assumption stands in for a real layer's defects and for reactions on top of it, so the groups' amounts can add up to more than a real face holds. One further run has a single group. Where a layer was calculated in two cells, and its lone fragment binds more strongly in the wider one than in the narrower, that gain is left out, as is any smaller repulsion."}, "checks_against_measurements": ["This model missed our pass mark against published processes (70% of each outcome right, and temperatures within 50 K, better than guessing their median and 75% in order). So did an earlier version, whose cases guided its changes. It ran at its own doses, on flat faces, and is fitted to no case, but wasn't built blind to any. Growth counted, self-limited or not, at any temperature that the paper tried, unless one foreign solid stayed favoured. The figures are rev-vdW-DF2's. Its new cases are too few for a pass. Of 6 processes that grew the metal, it grew it in 3, but all of those are just old cases with one more dose. In 6 that grew an oxide or a nitride, it grew no metal, but nothing else either. For 7 precursors, its temperatures of decomposition were a mean 219 K from the published ones (42% of the absolute temperature; +162 K with its sign), or 120 K (23%; +40 K) if their carbon can become graphite, against 85 K for guessing their median. Many of the published ones are only upper bounds, and one is disputed. On the old cases, which are no test of the changes, it grew the metal in 19 of the 24 that did (RPBE in 4, and rev-vdW-DF2 in 2 if every adsorbate crowds every other), and wrongly in 3 of the 11 that didn't. It was off by 78 K (16%; +58 K) in 18 lowest reported temperatures of growth, against 47 K for guessing, and by 267 K (50%; +255 K) in 8 of decomposition, or 126 K (24%; +37 K) with graphite, against 86 K. Temperatures outside 50 to 650 °C count as those ends, and without graphite 9 of the 15 precursors didn't decompose below 650 °C. Most of the processes that grew the metal burn the ligands of Ru, Rh or Ir, and none confirms the model's growth from a chloride, or of a silicide or an aluminide.", "Against the tabulated enthalpies of 26 whole reactions of 12 precursors (halides, carbonyls and RuO₄), for each molecule of precursor, the mean absolute error was 1.57 eV (47% of the mean size) in rev-vdW-DF2, 1.59 (47%) in r²SCAN+rVV10, 1.94 (57%) in optB88-vdW and 1.76 (52%) in RPBE. Every one was too far uphill in every method, so the methods' spread doesn't show this error. VASP repeated three of them in all but RPBE, and was a further 0.05 to 0.36 eV uphill (2% to 13% of the error). In rev-vdW-DF2, 93 differences between them of over 0.3 eV (5.1 on average) were 15% off, and 95% had the right sign. So rev-vdW-DF2 missed our pass mark (0.5 eV and 15%). For 3 that burn two precursors' ligands, the mean absolute error was 5.53 eV (8.9% of the mean size) in rev-vdW-DF2, 4.46 (7.1%) in r²SCAN+rVV10, 5.67 (9.1%) in optB88-vdW and 4.88 (7.8%) in RPBE. So rev-vdW-DF2 missed our pass mark (the same).", "Against 15 barriers of small molecules on Ru, Rh, Ir and NiAl, derived from measurements (three are those of functionals that match molecular beams, one of them RPBE), the mean absolute error was 0.41 eV (46% of the mean size) in rev-vdW-DF2, 0.50 (55%) in r²SCAN+rVV10, 0.35 (39%) in optB88-vdW and 0.16 (18%) in RPBE. On average rev-vdW-DF2 put the 7 from the gas 0.56 eV (77%) too low, the 5 splittings on the surface 0.29 eV (31%) too low and the 3 recombinations 0.28 eV (22%) too high. In rev-vdW-DF2, 29 differences between them of over 0.2 eV (0.87 on average) were 58% off, and 86% had the right sign. So rev-vdW-DF2 missed our pass mark (0.2 eV and 25%, with differences under 50% off and 85% right in sign). RPBE met it. Trends between faces are barely tested. No measured case had a halogen, a precursor or a large ligand, or was on Mo or a silicide.", "Against 9 binding energies of H, O and small molecules on Ru, Rh and Ir, derived from measurements, the mean absolute error was 0.33 eV (29% of the mean size) in rev-vdW-DF2, 0.49 (43%) in r²SCAN+rVV10, 0.33 (29%) in optB88-vdW and 0.29 (25%) in RPBE. In rev-vdW-DF2, all of them were too strong. RPBE's error is mostly that of NH₃ and two alkanes, which it binds too weakly or not at all. In rev-vdW-DF2, 7 differences between them of over 0.2 eV (0.61 on average) were 25% off, and 100% had the right sign. So rev-vdW-DF2 missed our pass mark (0.2 eV and 25%, with differences under 50% off and 85% right in sign). Trends between faces are barely tested. No measured case had a halogen, a precursor or a large ligand, or was on Mo or a compound."], "this_network": {"fragments": 89, "steps": {"with a saddle": 121, "with no saddle on their lowest proposed path": 1, "with an estimated top": 2, "dropped, since a fragment of theirs falls apart by itself": 1, "left out for want of a value": 2}, "layers": 14, "left_out": ["Al(acac)I2* → AlI2* + acac*", "AlHI2* → AlI2* + H*"]}, "how_steps_are_given": "Each functional's list is the reaction energy and the barrier (electronic, in eV), and log10 of the rate constant per second at 200, 300 and 400 °C. All are for the bare face, and count from reactants that lie apart, so crowding changes them. A rate is the constant times each reactant's coverage, and a landing's is for one site at its dose's pressure. The bonds and the prefactor are rev-vdW-DF2's, and the prefactor goes with the electronic barrier at 300 °C. The lists of fastest steps rank only scissions, chosen transfers and desorption, and not additions or most other reverse steps, which may be faster.", "cycle": {"simulation": "rev-vdW-DF2's at 275 °C", "outcome": "self-limited growth, with solid Al2O3 favoured", "its last cycle's balance for each Rh atom, to two figures, without traces but with side reactions, which an endless supply of gas can make huge": "Rh(acac)(CO)2(g) + 0.99 AlI3(g) + 0.54 H2(g) → RhAl(s) + CH3CCC(CH3)O(g) + 2 CO(g) + 1.5 I2(g) + H2O(g) + 0.069 HI(g)", "doubt": "For its gases to leave at 275 °C, the model's crowding has to weaken their binding: I2's by at least 2.2 eV. On a real face they may stay, or react in another way.", "route": "One closed route along that cycle's net flows, for one unit of RhAl. Others run beside it, so its net reaction needn't be the balance.", "net": {"reaction": "Rh(acac)(CO)2(g) + AlI3(g) + 1/2 H2(g) → RhAl(s) + CH3CCC(CH3)O(g) + 2 CO(g) + 3/2 I2(g) + H2O(g)", "electronic energy, and free energy at 200, 300 and 400 °C with each gas at 1 bar, in eV": {"rev-vdW-DF2": [3.84, 1.5, 1.04, 0.58], "r²SCAN+rVV10": [4.14, 1.8, 1.34, 0.88], "optB88-vdW": [3.99, 1.65, 1.19, 0.73], "RPBE": [3.58, 1.24, 0.78, 0.33]}, "agreement": "The functionals agree on the sign at 300 °C, where they differ by up to 0.56 eV, or 51% of its mean size.", "by_other_methods": {"about": "Enthalpy at 298 K, partly from measurement. The gases and the solid's free atoms are in each method, in Gaussians, with rev-vdW-DF2's vibrations. The atoms condense by their elements' measured enthalpies of sublimation (CRC Handbook, 2000), and a compound forms from its elements in rev-vdW-DF2. It has no spin–orbit coupling, whose lowering of a heavy atom would put deposition further downhill. No rate or simulation uses it. Against the tabulated enthalpies of 12 reductions of gaseous halides and oxides by H₂, the mean absolute error was 0.46 eV (20% of the mean size) in ωB97M-V, 0.55 (23%) in ωB97M(2) and 0.35 (15%) in CCSD(T). So ωB97M-V missed our pass mark (0.5 eV and 15%). On the 26 reactions by which the slabs' methods were checked, the mean absolute error was 0.72 eV (21% of the mean size) in ωB97M-V, 0.85 (25%) in ωB97M(2) and 0.32 (9.4%) in CCSD(T). On the 3 that burn ligands, the mean absolute error was 1.68 eV (2.7% of the mean size) in ωB97M-V, 1.68 (2.7%) in ωB97M(2) and 0.32 (2.1%) in CCSD(T) (on the 1 that gave a value). No scored case had Rh or Ir.", "enthalpy_at_25_°C_eV": {"CCSD(T)": 3.19, "ωB97M-V": 2.84, "ωB97M(2)": 3.48}}}, "doses": [{"dose": "Rh(acac)(CO)2", "sum": "Rh(acac)(CO)2(g) → Rh(s) + CH3CCC(CH3)O(g) + 2 CO(g) + 1/2 H2(g) + O*", "steps": [{"step": "Rh(acac)(CO)2(g) → Rh(acac)(CO)2*", "rev-vdW-DF2": [-2.77, 0.0, 3.7, 3.7, 3.6], "r²SCAN+rVV10": [-3.21, 0.0, 3.7, 3.7, 3.6], "optB88-vdW": [-2.69, 0.0, 3.7, 3.7, 3.6], "RPBE": [-0.36, 0.0, 0.3, -0.3, -0.7]}, {"step": "Rh(acac)(CO)2* → Rh(CH3C(O)CC(CH3)O)(CO)2* + H*", "note": "In DFT further bonds parted beyond its top.", "rev-vdW-DF2": [-0.35, 0.33, 11.8, 12.2, 12.5], "r²SCAN+rVV10": [-0.24, 0.48, 10.2, 10.9, 11.4], "optB88-vdW": [-0.42, 0.29, 12.3, 12.6, 12.9], "RPBE": [-0.67, 0.02, 13.0, 13.1, 13.1], "bonds_at_the_saddle": "C–H 1.54 Å", "log10_prefactor": 15.1}, {"step": "Rh(CH3C(O)CC(CH3)O)(CO)2* → Rh(CO)2* + CH3C(O)CC(CH3)O*", "rev-vdW-DF2": [-0.54, 0.06, 11.6, 11.7, 11.8], "r²SCAN+rVV10": [-0.61, 0.06, 11.6, 11.7, 11.8], "optB88-vdW": [-0.47, 0.04, 11.8, 11.9, 11.9], "RPBE": [-0.51, 0.06, 11.6, 11.7, 11.8], "bonds_at_the_saddle": "Rh–C 2.31 Å", "log10_prefactor": 12.2}, {"step": "CH3C(O)CC(CH3)O* → CH3CCC(CH3)O* + O*", "rev-vdW-DF2": [-0.23, 0.72, 5.1, 6.3, 7.2], "r²SCAN+rVV10": [-0.25, 0.76, 4.7, 6.1, 7.0], "optB88-vdW": [-0.29, 0.68, 5.6, 6.8, 7.6], "RPBE": [-0.08, 1.01, 2.0, 3.8, 5.1], "bonds_at_the_saddle": "C–O 1.73 Å", "log10_prefactor": 12.7}, {"step": "CH3CCC(CH3)O* → CH3CCC(CH3)O(g)", "rev-vdW-DF2": [2.81, 2.81, -9.7, -4.6, -1.1], "r²SCAN+rVV10": [3.04, 3.04, -12.2, -6.7, -2.8], "optB88-vdW": [2.76, 2.76, -9.3, -4.2, -0.7], "RPBE": [1.44, 1.44, 4.8, 7.4, 9.1], "log10_prefactor": 20.1}, {"step": "Rh(CO)2* → Rh(CO)* + CO*", "rev-vdW-DF2": [0.37, 0.65, 6.3, 7.5, 8.4], "r²SCAN+rVV10": [0.34, 0.61, 6.8, 8.0, 8.8], "optB88-vdW": [0.32, 0.63, 6.5, 7.7, 8.5], "RPBE": [0.16, 0.62, 6.7, 7.8, 8.6], "bonds_at_the_saddle": "Rh–C 2.63 Å", "log10_prefactor": 13.3}, {"step": "Rh(CO)* → Rh* + CO*", "rev-vdW-DF2": [0.17, 0.42, 8.1, 8.8, 9.4], "r²SCAN+rVV10": [0.16, 0.38, 8.6, 9.2, 9.7], "optB88-vdW": [0.18, 0.46, 7.7, 8.5, 9.1], "RPBE": [0.15, 0.56, 6.6, 7.6, 8.4], "bonds_at_the_saddle": "Rh–C 2.50 Å", "log10_prefactor": 12.6}, {"step": "CO* → CO(g)", "times": "2", "rev-vdW-DF2": [1.88, 1.88, -3.6, -0.3, 2.0], "r²SCAN+rVV10": [2.06, 2.06, -5.5, -1.9, 0.7], "optB88-vdW": [1.81, 1.81, -2.9, 0.3, 2.5], "RPBE": [1.52, 1.52, 0.2, 2.9, 4.7], "log10_prefactor": 16.3}, {"step": "2 H* → H2*", "times": "1/2", "rev-vdW-DF2": [0.47, 0.48, 7.8, 8.9, 9.7], "r²SCAN+rVV10": [0.49, 0.49, 7.6, 8.8, 9.6], "optB88-vdW": [0.45, 0.48, 8.0, 9.1, 9.9], "RPBE": [0.43, 0.45, 8.3, 9.3, 10.0], "bonds_at_the_saddle": "H–H 1.18 Å", "log10_prefactor": 13.2}, {"step": "H2* → H2(g)", "times": "1/2", "rev-vdW-DF2": [0.52, 0.52, 9.4, 10.3, 10.9], "r²SCAN+rVV10": [0.71, 0.71, 7.3, 8.5, 9.4], "optB88-vdW": [0.41, 0.41, 10.5, 11.2, 11.6], "RPBE": [0.3, 0.3, 11.7, 12.1, 12.5], "log10_prefactor": 14.8}, {"step": "Rh* → Rh(s)", "reaction_energy_eV": {"rev-vdW-DF2": -1.04, "r²SCAN+rVV10": -1.07, "optB88-vdW": -0.93, "RPBE": -0.76}}]}, {"dose": "AlI3", "sum": "Rh(s) + AlI3(g) → RhAl(s) + 3/2 I2(g)", "steps": [{"step": "AlI3(g) → AlI3*", "rev-vdW-DF2": [-3.07, 0.0, 4.6, 4.6, 4.5], "r²SCAN+rVV10": [-3.33, 0.0, 4.4, 4.6, 4.5], "optB88-vdW": [-2.98, 0.0, 4.6, 4.6, 4.5], "RPBE": [-1.58, 0.0, 4.6, 4.6, 4.5]}, {"step": "AlI3* → AlI* + 2 I*, with no saddle by assumption", "note": "Many starts of AlI3* fell apart as they relaxed on the learned potential PET-MAD, so the simulation lets it split and rejoin with no saddle, beside any path that has one. DFT didn't test that.", "reaction_energy_eV": {"rev-vdW-DF2": -0.83, "r²SCAN+rVV10": -0.97, "optB88-vdW": -0.76, "RPBE": -1.03}}, {"step": "AlI* → Al* + I*", "rev-vdW-DF2": [0.01, 0.44, 7.6, 8.4, 9.0], "r²SCAN+rVV10": [0.03, 0.5, 7.0, 7.9, 8.5], "optB88-vdW": [0.09, 0.46, 7.3, 8.2, 8.8], "RPBE": [0.42, 0.71, 4.8, 6.1, 7.0], "bonds_at_the_saddle": "Al–I 2.74 Å", "log10_prefactor": 12.3}, {"step": "Rh(s) + Al* → RhAl(s)", "reaction_energy_eV": {"rev-vdW-DF2": -1.54, "r²SCAN+rVV10": -1.76, "optB88-vdW": -1.51, "RPBE": -1.76}}, {"step": "2 I* → I2(g)", "times": "3/2", "note": "No minimum was found for I2*, whose pieces stand for it.", "rev-vdW-DF2": [4.02, 4.02, -26.6, -19.3, -14.2], "r²SCAN+rVV10": [4.47, 4.47, -31.3, -23.2, -17.5], "optB88-vdW": [3.93, 3.93, -25.6, -18.5, -13.5], "RPBE": [3.08, 3.08, -16.5, -11.0, -7.1], "log10_prefactor": 16.1}]}, {"dose": "H2", "sum": "H2(g) + O* → H2O(g)", "steps": [{"step": "H2(g) → H2*", "rev-vdW-DF2": [-0.52, 0.0, 5.8, 5.7, 5.7], "r²SCAN+rVV10": [-0.71, 0.0, 5.8, 5.7, 5.7], "optB88-vdW": [-0.41, 0.0, 5.8, 5.7, 5.7], "RPBE": [-0.3, 0.0, 5.8, 5.7, 5.7]}, {"step": "H2* → 2 H*", "rev-vdW-DF2": [-0.47, 0.01, 13.0, 13.1, 13.1], "r²SCAN+rVV10": [-0.49, 0.0, 13.0, 13.1, 13.1], "optB88-vdW": [-0.45, 0.03, 13.0, 13.1, 13.1], "RPBE": [-0.43, 0.02, 13.0, 13.1, 13.1], "bonds_at_the_saddle": "H–H 1.18 Å", "log10_prefactor": 13.2}, {"step": "H* + O* → OH*", "rev-vdW-DF2": [0.38, 1.21, 0.5, 2.8, 4.3], "r²SCAN+rVV10": [0.43, 1.32, -0.6, 1.8, 3.5], "optB88-vdW": [0.4, 1.25, 0.2, 2.5, 4.1], "RPBE": [0.31, 1.19, 0.8, 3.0, 4.5], "bonds_at_the_saddle": "O–H 1.29 Å", "log10_prefactor": 13.4}, {"step": "OH* + H* → H2O*", "rev-vdW-DF2": [0.64, 1.16, 1.1, 3.3, 4.8], "r²SCAN+rVV10": [0.76, 1.33, -0.7, 1.8, 3.5], "optB88-vdW": [0.64, 1.16, 1.2, 3.3, 4.8], "RPBE": [0.38, 1.0, 2.9, 4.7, 6.0], "bonds_at_the_saddle": "O–H 1.39 Å", "log10_prefactor": 13.5}, {"step": "H2O* → H2O(g)", "rev-vdW-DF2": [0.53, 0.53, 10.1, 10.9, 11.4], "r²SCAN+rVV10": [0.6, 0.6, 9.4, 10.3, 10.9], "optB88-vdW": [0.55, 0.55, 9.9, 10.7, 11.3], "RPBE": [0.17, 0.17, 13.0, 13.1, 13.1], "log10_prefactor": 15.5}]}]}, "competing_reactions": {"fastest_steps_of_each_reactant_and_ligand": {"Rh(acac)(CO)2*": [{"step": "Rh(acac)(CO)2* → Rh(CH3C(O)CC(CH3)O)(CO)2* + H*", "values": "as above"}, {"step": "Rh(acac)(CO)2* → Rh(CO)2* + acac*", "rev-vdW-DF2": [-0.73, 0.41, 9.6, 10.4, 11.0], "r²SCAN+rVV10": [-0.65, 0.47, 9.0, 9.9, 10.6], "optB88-vdW": [-0.74, 0.24, 11.4, 11.9, 12.3], "RPBE": [-0.79, 0.15, 12.3, 12.7, 12.9], "bonds_at_the_saddle": "Rh–C 3.02 Å", "log10_prefactor": 14.0}, {"step": "Rh(acac)(CO)2* → Rh(acac)(CO)* + CO*", "rev-vdW-DF2": [-0.64, 0.51, 8.6, 9.6, 10.3], "r²SCAN+rVV10": [-0.69, 0.55, 8.2, 9.2, 10.0], "optB88-vdW": [-0.7, 0.46, 9.2, 10.1, 10.7], "RPBE": [-1.01, 0.13, 12.6, 12.9, 13.1], "bonds_at_the_saddle": "Rh–C 3.13 Å", "log10_prefactor": 14.1}, {"step": "Rh(acac)(CO)2* → Rh(acac)(CO)2(g)", "rev-vdW-DF2": [2.77, 2.77, -9.3, -4.2, -0.6], "r²SCAN+rVV10": [3.21, 3.21, -14.0, -8.0, -3.9], "optB88-vdW": [2.69, 2.69, -8.5, -3.5, 0.0], "RPBE": [0.36, 0.36, 13.0, 13.1, 13.1], "log10_prefactor": 20.2}], "AlI3*": [{"step": "AlI3* → AlI* + 2 I*, with no saddle by assumption", "values": "as above"}, {"step": "AlI3* → AlI2* + I*", "note": "Its lowest proposed path had no saddle. Any further barrier is the height of a pose on that path over the lowest one.", "rev-vdW-DF2": [-0.28, 0.0, 12.3, 12.2, 12.2], "r²SCAN+rVV10": [-0.33, 0.0, 12.6, 12.5, 12.4], "optB88-vdW": [-0.25, 0.0, 12.5, 12.4, 12.3], "RPBE": [-0.51, 0.0, 13.0, 13.1, 13.1], "log10_prefactor": 12.2}, {"step": "AlI3* → AlI3(g)", "rev-vdW-DF2": [3.07, 3.07, -14.8, -9.3, -5.5], "r²SCAN+rVV10": [3.33, 3.33, -17.6, -11.6, -7.5], "optB88-vdW": [2.98, 2.98, -13.9, -8.6, -4.9], "RPBE": [1.58, 1.58, 1.0, 3.7, 5.6], "log10_prefactor": 17.6}], "H2*": [{"step": "H2* → 2 H*", "values": "as above"}, {"step": "H2* → H2(g)", "values": "as above"}], "acac*": [{"step": "acac* → CH3C(O)CC(CH3)O* + H*", "rev-vdW-DF2": [-0.16, 0.47, 10.0, 10.7, 11.2], "r²SCAN+rVV10": [-0.21, 0.5, 9.7, 10.4, 11.0], "optB88-vdW": [-0.14, 0.45, 10.2, 10.9, 11.4], "RPBE": [-0.39, 0.05, 13.0, 13.1, 13.1], "bonds_at_the_saddle": "C–H 1.57 Å", "log10_prefactor": 14.9}, {"step": "acac* → CH3CCHC(CH3)O* + O*", "rev-vdW-DF2": [-0.1, 0.39, 9.0, 9.7, 10.1], "r²SCAN+rVV10": [-0.17, 0.42, 8.7, 9.4, 9.9], "optB88-vdW": [-0.17, 0.31, 9.9, 10.4, 10.7], "RPBE": [-0.15, 0.47, 8.2, 9.0, 9.5], "bonds_at_the_saddle": "C–O 1.95 Å", "log10_prefactor": 13.1}, {"step": "acac* → CH3C(CH)O* + CH3CO*", "rev-vdW-DF2": [0.08, 0.65, 6.8, 8.0, 8.8], "r²SCAN+rVV10": [-0.03, 0.63, 7.0, 8.2, 9.0], "optB88-vdW": [0.06, 0.62, 7.2, 8.3, 9.0], "RPBE": [-0.17, 0.47, 8.7, 9.5, 10.1], "bonds_at_the_saddle": "C–C 2.08 Å", "log10_prefactor": 13.7}], "CO*": [{"step": "CO* → CO(g)", "values": "as above"}, {"step": "CO* → C* + O*", "rev-vdW-DF2": [1.41, 2.69, -16.0, -11.1, -7.7], "r²SCAN+rVV10": [1.41, 2.88, -17.9, -12.7, -9.0], "optB88-vdW": [1.26, 2.67, -15.8, -10.9, -7.5], "RPBE": [1.98, 3.08, -20.1, -14.5, -10.6], "bonds_at_the_saddle": "C–O 1.78 Å", "log10_prefactor": 12.6}]}, "the_precursor_alone": {"about": "One dose and purge of the precursor on the clean face at 400 °C, in rev-vdW-DF2's simulation.", "gases_given_off_less_taken_up_per_nm2": {"CO(g)": 15, "Rh(acac)(CO)2(g)": -7.7, "CH3CCC(CH3)O(g)": 7.0, "H2(g)": 5.4, "CH3CCH(g)": 0.042, "C2H2(g)": 0.01, "CH3CHO(g)": 0.0051}, "left_on_each_nm2": {"O*": 8.3, "CCCHCC*": 0.63, "Rh*": 0.52}, "one_of_its_routes": "Rh(acac)(CO)2(g) → Rh(s) + CH3CCC(CH3)O(g) + 2 CO(g) + 1/2 H2(g) + O*", "steps": [{"step": "Rh(acac)(CO)2(g) → Rh(acac)(CO)2*", "values": "as above"}, {"step": "Rh(acac)(CO)2* → Rh(CH3C(O)CC(CH3)O)(CO)2* + H*", "values": "as above"}, {"step": "Rh(CH3C(O)CC(CH3)O)(CO)2* → Rh(CO)2* + CH3C(O)CC(CH3)O*", "values": "as above"}, {"step": "CH3C(O)CC(CH3)O* → CH3CCC(CH3)O* + O*", "values": "as above"}, {"step": "CH3CCC(CH3)O* → CH3CCC(CH3)O(g)", "values": "as above"}, {"step": "Rh(CO)2* → Rh(CO)* + CO*", "values": "as above"}, {"step": "Rh(CO)* → Rh* + CO*", "values": "as above"}, {"step": "CO* → CO(g)", "times": "2", "values": "as above"}, {"step": "2 H* → H2*", "times": "1/2", "values": "as above"}, {"step": "H2* → H2(g)", "times": "1/2", "values": "as above"}, {"step": "Rh* → Rh(s)", "values": "as above"}]}, "by_thermodynamics": {"about": "Each reactant's most favourable overall reaction by itself or with the film, whatever its rate, among the calculated solids and this network's gases, by rev-vdW-DF2's free energy at 300 °C.", "Rh(acac)(CO)2": {"reaction": "8/3 RhAl(s) + Rh(acac)(CO)2(g) → 4/3 Al2O3(s) + 11/3 Rh(s) + 21/4 C(s) + 7/4 CH4(g)", "electronic energy, and free energy at 200, 300 and 400 °C with each gas at 1 bar, in eV": {"rev-vdW-DF2": [-10.55, -10.14, -10.03, -9.92], "r²SCAN+rVV10": [-11.25, -10.84, -10.74, -10.62], "optB88-vdW": [-11.25, -10.84, -10.73, -10.62], "RPBE": [-6.99, -6.58, -6.47, -6.36]}, "agreement": "The functionals agree on the sign at 300 °C, where they differ by up to 4.27 eV, or 45% of its mean size."}, "AlI3": "none", "H2": "none"}, "decomposition_in_the_gas": {"method": "Single points in Gaussian bases in our DFT code, on PBE0-D3(BJ) structures, for the single steps that a search with the learned potential OrbMol-v2 found likeliest. Saddles have transition-state theory's rates, and bonds that break without one a ceiling, from rejoining at every collision. The rates are for 10 Pa of the vapour in 100 Pa of N2, and are forward ones alone, so less is lost where the products rejoin. Surfaces, chains and routes of several steps aren't counted, and can be far faster. Against 5 measured rates of silanes' and aluminium alkyls' eliminations at high pressure, the rates were off by a mean factor of 18.1 in ωB97M-V, 19.8 in PBE0-D3(BJ) and 86.0 in r²SCAN-D4. As free-energy barriers, in ωB97M-V, 8 differences between them of over 0.2 eV (0.68 on average) were 29% off, and 100% had the right sign. So ωB97M-V missed our pass mark (tenfold, with differences under 50% off and 85% right in sign). No transition metal's rate was checked, nor the slowing at low pressure. These rates aren't in the simulation.", "Rh(acac)(CO)2": {"no_result": "It isn't given here."}, "AlI3": {"fastest_at_400_°C": "AlI3 → AlI2 + I", "log10 of a ceiling on the calculated channels' forward rate per second at 200, 300 and 400 °C": {"ωB97M-V": [-21.0, -15.3, -11.3], "PBE0-D3(BJ)": [-20.9, -15.2, -11.2], "r²SCAN-D4": [-20.4, -14.8, -10.9], "ωB97M(2)": [-22.0, -16.1, -12.0], "CCSD(T)": [-21.9, -16.1, -12.0]}, "notes_on_the_results": {"doubts": ["The splitting of Al2I6 isn't counted as decomposition. In ωB97M-V, 14.1% of the formula units in 10 Pa are single AlI3 at 100 °C, and 100% at 400 °C. The total lacks their reactions with each other, and the oligomers' own channels."]}}, "H2": {"fastest_at_400_°C": "H2 → 2 H", "log10 of a ceiling on the calculated channels' forward rate per second at 200, 300 and 400 °C": {"ωB97M-V": [-39.8, -31.6, -25.8], "PBE0-D3(BJ)": [-38.0, -30.1, -24.5], "r²SCAN-D4": [-39.4, -31.3, -25.6], "ωB97M(2)": [-39.8, -31.6, -25.8], "CCSD(T)": [-40.2, -31.9, -26.1]}}}}, "simulated_growth": {"about": "Simulated every 25 °C. Growth is the metal's atoms a nm² in the last cycle, and counts from 0.15. It's unlimited, as in chemical vapour deposition, if it's over 30 or if a dose of the precursor by itself still deposits over a quarter as much after 200 to 1,900 s of it, on the shared steps, which lack any traps or routes that this cycle's add. That deposit may then still be changing, by tenfold or more. What one reactant deposits otherwise is named at about that share, and etching is a net loss of the metal. Such rates assume an endless supply of gas. Self-limited growth needn't be saturated, since the cycle may clear the residues that stop a reactant by itself. A window is where growth is self-limited, the metal's share of the deposit is within 9 at.% of the film's, the precursor doesn't go on depositing with its residues, and no foreign solid is named. One is named only if it's favoured at the end of every dose (in unlimited growth, of the precursor's), among the elements and the incomplete set of compounds, nearly all binary, that were calculated. The face also has to hold over one atom a nm² of each of its foreign elements, even if only in whole ligands, so a solid may be favoured within a window too. Of several, the one that gains most for each of its atoms is named, though another may be more stable. All four functionals put every checked deposition from a halide, a carbonyl or RuO4 too far uphill, by about half of its enthalpy's mean size, so a lack of growth, or etching, may be false even where they agree.", "doubt": "The precursor's carbon has no sink in the model's main runs, so any that stays shuts the face, and limits the growth by assumption. A lack of deposition by the precursor alone, or a window's upper end, is therefore no sign that it's stable. In the other limit, if its carbon can also become graphite with no barrier, which may be too easy, the precursor alone still stops up to 650 °C in rev-vdW-DF2. Other residues, or fragments that don't reach bare C, can still shut the face, so that is no sign of stability either. Near or below the simulated amounts of O*, DFT's layers rebuild the face or react, so their saturation is unsure, and a real face may go on reacting.", "rev-vdW-DF2": {"outcomes": {"50 to 100 °C": "no growth of RhAl, with solid Al2O3 favoured", "125 to 525 °C": "self-limited growth, with solid Al2O3 favoured", "550 to 650 °C": "self-limited growth"}, "°C": [100, 150, 200, 250, 300, 350, 400], "Rh in a cycle": [0.057, 0.64, 1.7, 2.2, 3.2, 5.1, 5.6], "Al in a cycle": [0.079, 0.64, 1.7, 2.2, 3.2, 5.1, 5.6], "Rh from the precursor alone, with no sink for its carbon": [0.017, 0, 0, 0, 0, 0, 0], "Rh from the precursor alone, if its residues can form solids, and its carbon graphite, with no barrier": [0.017, 0, 0, 0, 0, 0, 0], "still_changing_in_the_last_cycle": "50 to 75 °C", "earlier_cycles_that_did_grow_where_the_last_doesn't,_if_ten_or_more": {"75 °C": 35, "100 °C": 13}, "C left in broken ligands by its first dose": [5.4, 0.041, 0.087, 0.13, 0.28, 0.78, 3.2], "at_100_°C_where_the_cycles_give_no_growth": {"left_on_each_nm2": {"O*": 9.7, "I*": 5.9, "H*": 0.074}, "most_limiting_step": "H* + O* → OH*, in the dose and purge of H2. Its barrier on the bare face is 1.21 eV. Made ten times faster both ways, it raises the growth a few cycles later from 0.057 to 0.11, the most of 12 tried that pile up no residue. Over the last 20 of 200 more cycles the mean growth is 0.12 with that haste, and 0.057 without."}}, "r²SCAN+rVV10": {"outcomes": {"50 to 150 °C": "no growth of RhAl, with solid Al2O3 favoured", "175 to 550 °C": "self-limited growth, with solid Al2O3 favoured", "575 to 650 °C": "self-limited growth"}, "°C": [100, 150, 200, 250, 300, 350, 400], "Rh in a cycle": [0.006, 0.12, 0.6, 1.4, 2.1, 3.1, 5.0], "Al in a cycle": [0, 0.1, 0.6, 1.4, 2.1, 3.1, 5.0], "Rh from the precursor alone, with no sink for its carbon": [0.0072, 0, 0, 0, 0, 0, 0], "Rh from the precursor alone, if its residues can form solids, and its carbon graphite, with no barrier": [0.0072, 0, 0, 0, 0, 0, 0], "still_changing_in_the_last_cycle": "75 °C", "earlier_cycles_that_did_grow_where_the_last_doesn't,_if_ten_or_more": {"100 °C": 21}, "C left in broken ligands by its first dose": [7.5, 1.1, 0.06, 0.11, 0.3, 0.86, 2.3], "at_150_°C_where_the_cycles_give_no_growth": {"left_on_each_nm2": {"O*": 9.8, "I*": 5.9, "H*": 0.39}, "most_limiting_step": "2 OH* → H2O* + O*, in the dose and purge of H2. Its barrier on the bare face is 0.67 eV. Made ten times faster both ways, it raises the growth a few cycles later from 0.12 to 0.27, the most of 15 tried that pile up no residue. Over the last 20 of 200 more cycles the mean growth is 0.27 with that haste, and 0.12 without."}}, "optB88-vdW": {"outcomes": {"50 to 275 °C": "no growth of RhAl, with solid Al2O3 favoured", "300 to 650 °C": "self-limited growth, with solid Al2O3 favoured"}, "°C": [100, 150, 200, 250, 300, 350, 400], "Rh in a cycle": [0, 0.0089, 0.041, 0.079, 0.19, 0.67, 1.6], "Al in a cycle": [0.03, 0.0089, 0.041, 0.079, 0.19, 0.67, 1.6], "Rh from the precursor alone, with no sink for its carbon": [0, 0, 0, 0, 0, 0, 0], "Rh from the precursor alone, if its residues can form solids, and its carbon graphite, with no barrier": [0, 0, 0, 0, 0, 0, 0], "earlier_cycles_that_did_grow_where_the_last_doesn't,_if_ten_or_more": {"75 °C": 25, "100 °C": 10}, "C left in broken ligands by its first dose": [7.1, 0.37, 0.37, 0.39, 0.71, 2.0, 5.4], "at_275_°C_where_the_cycles_give_no_growth": {"left_on_each_nm2": {"O*": 9.8, "I*": 4.4, "RhI3*": 0.1}, "most_limiting_step": "OH* + H* → H2O*, in the dose and purge of H2. Its barrier on the bare face is 1.16 eV. Made ten times faster both ways, it raises the growth a few cycles later from 0.12 to 0.46, the most of 18 tried that pile up no residue. Over the last 20 of 200 more cycles the mean growth is 0.46 with that haste, and 0.12 without."}}, "RPBE": {"outcomes": {"50 to 325 °C": "no growth of RhAl, with solid Al2O3 favoured", "350 to 475 °C": "self-limited growth, with solid Al2O3 favoured", "500 to 650 °C": "self-limited growth"}, "°C": [100, 150, 200, 250, 300, 350, 400], "Rh in a cycle": [0.011, 0.008, 0.0092, 0.02, 0.064, 0.21, 0.58], "Al in a cycle": [0.014, 0.008, 0.0092, 0.02, 0.064, 0.21, 0.58], "Rh from the precursor alone, with no sink for its carbon": [0.022, 0.008, 0.0077, 0.008, 0.0085, 0.0093, 0.01], "Rh from the precursor alone, if its residues can form solids, and its carbon graphite, with no barrier": [0.022, 0.008, 0.0077, 0.008, 0.0085, 0.0093, 0.01], "still_changing_in_the_last_cycle": "100 °C", "C left in broken ligands by its first dose": [2.8, 0, 0, 0, 0, 0, 0], "at_325_°C_where_the_cycles_give_no_growth": {"left_on_each_nm2": {"O*": 3.9, "I*": 3.3, "AlI*": 0.89}, "most_limiting_step": "OH* + H* → H2O*, in the dose and purge of H2. Its barrier on the bare face is 1.00 eV. Made ten times faster both ways, it raises the growth a few cycles later from 0.12 to 0.92, the most of 25 tried that pile up no residue. Over the last 20 of 200 more cycles the mean growth is 0.92 with that haste, and 0.12 without."}}, "rev-vdW-DF2, if every adsorbate crowds every other": {"50 to 175 °C": "no growth of RhAl, with solid Al2O3 favoured", "200 to 275 °C": "self-limited growth, off the film's composition, with solid Al2O3 favoured", "300 to 525 °C": "self-limited growth, with solid Al2O3 favoured", "550 to 650 °C": "self-limited growth"}, "rev-vdW-DF2, if a metal atom can join or leave the film with one halogen, as at a kink": {"50 to 100 °C": "no growth of RhAl, with solid Al2O3 favoured", "125 to 525 °C": "self-limited growth, with solid Al2O3 favoured", "550 to 650 °C": "self-limited growth"}}, "one_simulated_cycle": {"about": "Cycle 15 of rev-vdW-DF2's simulation at 275 °C, on each nm². Only the largest amounts are given.", "doses": [{"dose": "Rh(acac)(CO)2", "gases_given_off_less_taken_up": {"CO(g)": 5.2, "Rh(acac)(CO)2(g)": -2.6, "CH3CCC(CH3)O(g)": 2.6, "H2(g)": 1.3}, "left_after_its_purge": {"O*": 9.9, "I*": 1.8, "RhI3*": 1.4, "Rh*": 0.19}, "change_in_solids": {"Rh(s)": 2.1}}, {"dose": "AlI3", "gases_given_off_less_taken_up": {"I2(g)": 3.7, "AlI3(g)": -2.6}, "left_after_its_purge": {"O*": 9.9, "I*": 2.8, "RhI3*": 1.1}, "change_in_solids": {"RhAl(s)": 2.6, "Rh(s)": -2.1}}, {"dose": "H2", "gases_given_off_less_taken_up": {"H2(g)": -2.7, "H2O(g)": 2.6, "HI(g)": 0.18, "I2(g)": 0.021}, "left_after_its_purge": {"O*": 7.4, "I*": 2.6, "RhI3*": 1.1}, "change_in_solids": {}}]}, "simulated_window_up_to_400_°C": {"rev-vdW-DF2": "none", "r²SCAN+rVV10": "none", "optB88-vdW": "none", "RPBE": "none", "agreement": "No functional has one.", "rev-vdW-DF2, if every adsorbate crowds every other": "none", "rev-vdW-DF2, if the steps whose tops weren't found have no barrier": "none", "rev-vdW-DF2, if a metal atom can join or leave the film with one halogen, as at a kink": "none", "self-limited growth, without the window's other conditions": {"rev-vdW-DF2": "125 to 400 °C", "r²SCAN+rVV10": "175 to 400 °C", "optB88-vdW": "300 to 400 °C", "RPBE": "350 to 400 °C"}}}